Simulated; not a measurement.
{"formula": "Ti9Fe2Ru18B8", "space_group": "P4/mbm", "property": "relaxed structure and formation energy", "method": {"name": "r²SCAN", "program": "dft", "known_error": "On magnetic metals in our tests, it missed measured formation enthalpies by 0.08 eV per atom and volumes by 2% on average. Its competing phases and elements may have used any of our builds. Put on one zero, their energies agreed within 0.13 meV per atom in nine of ten, but about one magnetic run in fifty ended in another state."}, "notes": ["A learned potential took the relaxation's first steps, and DFT finished it. No distortion of lower symmetry was looked for, except any that an order of spins or orbitals brings, so the crystal may be unstable against one.", "The hull is built from a list of measured and predicted phases of these elements, in the same method. Most of those were relaxed by a learned potential and then loosely by DFT, which in a few left the potential's cell as it was.", "In our tests the cohesive energies of 22 transition metals missed by 0.4 eV per atom on average, and a compound carries its elements' errors in proportion.", "The states at the Fermi level are averaged over about 0.1 eV.", "A label such as Ti1 counts that element's sites, in the structure's order.", "Our list of phases has no other structure of this formula, so none was compared.", "r²SCAN puts the magnetic metals Cr, Fe and Co too low in energy beside many of their compounds, so one that has been made can seem unstable, most of all where that element is among its competing phases. In our tests, the formation energies of CoSb, Co₂P, Zr₂Co, HfCo₂, FeGe, FeSi and Cr₃Si lay about 0.1 to 0.2 eV per atom above measured ones, but those of Pt's alloys with Cr or Fe (CrPt₃, FePt, FePt₃ and Fe₃Pt) lay about as far below.", "r²SCAN can give a metal moments that are too large, or that the real one lacks, and can choose the wrong order."], "structure": {"cell": {"a": 17.518, "c": 2.979}, "sites": [["Ti", "2a", 0, 0, 0], ["Ti", "4g", 0.1725, 0.6725, 0], ["Ti", "4g", 0.3026, 0.8026, 0], ["Ti", "8i", 0.0358, 0.8126, 0], ["Fe", "4g", 0.0512, 0.5512, 0], ["Ru", "4h", 0.4203, 0.9203, 0.5], ["Ru", "8j", 0.0521, 0.6708, 0.5], ["Ru", "8j", 0.0685, 0.0989, 0.5], ["Ru", "8j", 0.081, 0.2555, 0.5], ["Ru", "8j", 0.1685, 0.7899, 0.5], ["B", "8i", 0.0372, 0.3361, 0], ["B", "8i", 0.1205, 0.1703, 0]], "relaxed_in": "r²SCAN", "before_relaxation": {"source": "a measured one from the Crystallography Open Database", "space_group": "P4/mbm", "cell": {"a": 17.525, "c": 2.968}, "sites": [["Ti", "2a", 0, 0, 0], ["Ti", "4g", 0.1726, 0.6726, 0], ["Ti", "4g", 0.3041, 0.8041, 0], ["Ti", "8i", 0.0357, 0.8129, 0], ["Fe", "4g", 0.0502, 0.5502, 0], ["Ru", "4h", 0.4153, 0.9153, 0.5], ["Ru", "8j", 0.0525, 0.674, 0.5], ["Ru", "8j", 0.069, 0.098, 0.5], ["Ru", "8j", 0.0804, 0.2534, 0.5], ["Ru", "8j", 0.1688, 0.7892, 0.5], ["B", "8i", 0.0375, 0.3348, 0], ["B", "8i", 0.1213, 0.1693, 0]]}}, "values": {"formation_energy_eV_per_atom": -0.603, "energy_above_hull_meV_per_atom": 2, "cohesive_energy_eV_per_atom": 6.4, "band_gap_eV": 0.0, "states_at_fermi_level_per_eV_per_atom": 0.28, "unenhanced_sommerfeld_coefficient_mJ_per_K2_per_mol_of_atoms": 0.65, "density_g_per_cm3": 8.9, "volume_Å3_per_atom": 12.35, "magnetic_order": "antiferromagnetic", "kind_of_order_is_decided_in_this_method": true, "net_moment_μB_per_formula_unit": 0.0, "dimensions_of_bonding": 3, "is_polar": false, "nearest_neighbours_Å": {"Ru–B": 2.15, "Fe–B": 2.51, "Ti–Ru": 2.54, "Ti–B": 2.63}, "neighbours": {"Ti1": "8 Ru at 2.58 Å and 6 Ti (2 at 2.98 and 4 at 3.34 Å)", "Ti2": "8 Ru (4 at 2.54 and 4 at 2.58 Å), 5 Ti (2 at 2.98, 1 at 3.22 and 2 at 3.43 Å) and 1 Fe at 3.00 Å", "Ti3": "10 Ru (4 at 2.66, 4 at 2.79 and 2 at 3.27 Å), 4 B (2 at 2.68 and 2 at 2.87 Å) and 3 Ti (2 at 2.98 and 1 at 3.22 Å)", "Ti4": "3 B (1 at 2.63, 1 at 2.76 and 1 at 2.90 Å), 10 Ru at 2.79 to 2.91 Å and 4 Ti (2 at 2.98, 1 at 3.34 and 1 at 3.43 Å)", "Fe": "2 B at 2.51 Å, 3 Fe (1 at 2.54 and 2 at 2.98 Å), 8 Ru (4 at 2.57 and 4 at 2.78 Å) and 1 Ti at 3.00 Å", "Ru1": "4 B at 2.22 Å, 4 Fe at 2.78 Å, 6 Ru (2 at 2.81, 2 at 2.89 and 2 at 2.98 Å) and 2 Ti at 3.27 Å", "Ru2": "2 B at 2.16 Å (87° apart), 2 Fe at 2.57 Å, 4 Ti (2 at 2.58 and 2 at 2.91 Å) and 6 Ru at 2.66 to 2.98 Å", "Ru3 and Ru5": "2 B at 2.15 to 2.16 Å (87 to 88° apart), 6 Ti at 2.54 to 2.82 Å and 6 Ru at 2.73 to 3.01 Å", "Ru4": "4 B (2 at 2.19 and 2 at 2.22 Å), 4 Ti (2 at 2.66 and 2 at 2.80 Å) and 6 Ru at 2.66 to 2.98 Å", "B1": "6 Ru (2 at 2.16, 2 at 2.19 and 2 at 2.22 Å), 1 Fe at 2.51 Å and 2 Ti at 2.87 and 2.90 Å", "B2": "6 Ru (2 at 2.15, 2 at 2.16 and 2 at 2.22 Å) and 3 Ti (1 at 2.63, 1 at 2.68 and 1 at 2.76 Å)"}, "lowest_mixture_of_other_formulas": [{"formula": "Ti11Ru18B8", "space_group": "P4/mbm", "share_of_atoms": 0.714, "formation_energy_eV_per_atom": -0.702, "structure_is_by_analogy": true}, {"formula": "Ru", "share_of_atoms": 0.139}, {"formula": "TiB2", "space_group": "P6/mmm", "share_of_atoms": 0.093, "formation_energy_eV_per_atom": -1.115, "structure_is_from": "the Materials Project"}, {"formula": "Fe", "share_of_atoms": 0.054}], "energy_above_that_mixture_meV_per_atom": 2}, "measured": ["Measured at an unlisted temperature: a = 17.525 Å and c = 2.968 Å (Fokwa et al., Inorganic Chemistry, 2008; COD 4304562). The relaxed volume is 0.3% larger. In the measured cell, the relaxed fractional coordinates put every atom within 0.13 Å of its measured place.", "Measured on Ti9Fe2Ru18B8 (phase not stated): saturation moment per atom 0.0324 μB (5 K, at 7 T).", "Measured: volume 12.32 Å³/atom (293 K, diffraction)."], "notes_on_the_results": {"notes": ["The formation energy is relative to ω-Ti (lower in r²SCAN than its usual form), ferromagnetic bcc Fe, hcp Ru and α-rhombohedral B.", "The relaxed crystal is itself among the listed phases, one from the Materials Project, and the Materials Project or the COD lists a sample in its space group.", "Against the structure on which the magnetic orders were first compared, the lowest one's relaxation shifts atoms by up to 0.08 Å."]}, "run_times": {"relaxation_and_ground_state": ["The learned potential PET-OMat, first guess at the structure, which DFT may not use (74 atoms): 15 s on 4 vCPUs (Intel Xeon).", "r²SCAN single point, 5 runs (74 atoms): from 1.8 min (56 k-points, light settings) to 6.3 min (56 k-points, spin-polarised, light settings) on 4 vCPUs (Intel Xeon), summing to 18 min.", "r²SCAN single point, 5 runs (spin-polarised): from 7 s (74 atoms, 56 k-points, light settings) to 11 s (148 atoms, 40 k-points, light settings) on one H100 GPU, summing to 45 s.", "r²SCAN single point, 6 runs (spin-polarised): from 72 s (74 atoms, 80 k-points, light settings) to 9.0 min (148 atoms, 48 k-points) on 16 vCPUs, summing to 22 min.", "r²SCAN relaxation, 3 runs (74 atoms, 56 k-points, spin-polarised): from 3.1 min (5 steps) to 11 min (6 steps) on 16 vCPUs (Intel Xeon), summing to 21 min.", "r²SCAN relaxation (148 atoms, 32 k-points, spin-polarised, 6 steps): 25 s on one H100 GPU.", "r²SCAN single point with band energies (148 atoms, 48 k-points, bands at 49 k-points, spin-polarised): 16 min on 16 vCPUs (Intel Xeon 6975P-C).", "Together these used 17 vCPU-hours and 70 s of an H100."]}}